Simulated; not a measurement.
{"formula": "Fe", "space_group": "Im-3m", "property": "the elastic constants, and the bulk, shear and Young's moduli, in a hybrid", "method": {"name": "small strains in a hybrid, starting from the crystal as relaxed in HSEsol", "program": "dft", "run_in": "HSEsol", "in_general": "The crystal is strained slightly along each independent direction, in the hybrid that relaxed it and its own magnetic order. Each cell's atoms are relaxed on a coarse k-mesh, and r²SCAN's change of stress on a fine one corrects for that, except in a magnetic or correlated insulator, or where a strain nearly closes r²SCAN's gap. The moduli are Hill's means at 0 K. The DFT code relaxes the crystal and each strained cell's atoms, and gives the stresses. Our own scripts combine them and fit the constants."}, "caution": "Some of these results are doubtful; see the notes after them.", "values": {"bulk_modulus_in_GPa": null, "shear_modulus_in_GPa": null, "Young's_modulus_in_GPa": null}, "structure": {"cell": {"a": 2.876}, "sites": [["Fe", "2a", 0, 0, 0]], "relaxed_in": "HSEsol", "starting_structure": "a measured one from the Crystallography Open Database"}, "notes_on_the_results": {"notes": ["There are no reliable elastic constants in HSEsol. A strained cell lies 2.0 meV per atom higher than it would if its stress were linear in the strain, so the stresses give no reliable elastic constants. That can happen where a strain lets an open shell's orbitals or spins settle into another state, or where the crystal is near an instability.", "A linear fit to the stresses all the same gives, in GPa, C₁₁ = 206, C₁₂ = 165, C₄₄ = 56.0 (atoms relaxed under strains of about 2%). Hill's mean of those gives a bulk modulus of 179 GPa and a shear modulus of 37.3 GPa. These numbers may be far off, and don't count as results."]}, "run_times": {"this_calculation": ["r²SCAN relaxation in a fixed cell for the elastic constants (1 atom, 33×33×33 k-mesh, spin-polarised, 1 step): 29 s on 4 vCPUs (Intel Xeon).", "r²SCAN relaxation in a fixed cell for the elastic constants, 2 runs (1 atom, 33×33×33 k-mesh, spin-polarised, 1 step): 17 to 21 s each on 16 vCPUs (AMD EPYC).", "HSEsol relaxation in a fixed cell for the elastic constants, 3 runs (1 atom, 16×16×16 k-mesh, spin-polarised, 1 step): 92 s to 5.0 min each on 16 vCPUs, summing to 8.9 min.", "r²SCAN single point for the elastic constants, 8 runs (1 atom, spin-polarised): from 2 s (16×16×16 k-mesh) to 1.8 min (33×33×33 k-mesh) on 4 vCPUs, summing to 4.1 min.", "HSEsol single point for the elastic constants, 2 runs (1 atom, 18×18×18 k-mesh, spin-polarised): 5.2 to 6.6 min each on 16 vCPUs (AMD EPYC).", "Together these used 6.0 vCPU-hours."]}}